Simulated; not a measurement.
{"what": "Modifying a surface, as before an etch: added Br, on bare 4H-SiC(11-20)", "coverage": "2 Br atoms in the cell, which is 1.9 per nm², or 1 for each (1×1) cell of the unreconstructed face", "series": "The coverage changes, through 2, 4, 8, 12, 16 and 20 in the cell.", "method": "Plane-wave PAW DFT in our DFT code, with a smooth cutoff centred on 570 eV, a Γ-centred 3×3 mesh, a dipole correction, and Gaussian smearing of 0.02 eV, extrapolated to zero. Slabs and gases were relaxed in r²SCAN+rVV10. RPBE, rev-vdW-DF2 and HSE06 are single points on the r²SCAN+rVV10 structures and lattice, and of those only rev-vdW-DF2 has dispersion. The cell keeps the untreated lattice, so a modified layer can be strained. Energies have no zero-point, thermal or spin–orbit terms, and none is a barrier. Each slab's energy had a search for lower electronic states, spin-polarised ones included (a lighter one in HSE06). Each gas is the lowest of a few shapes, in each functional's own lowest spin, which needn't be the measured ground state.", "starting_surface": "C₅₆Si₅₆, over 107.2 Å². The slab was cut from the bulk crystal, with 7 atomic layers and a bare, relaxed back. The lowest 3 are held. The best arrangements from annealing with the learned potential PET-MAD-S were at most 0.01 eV lower in DFT.", "search": "Basin hopping with short anneals, on the learned potentials PET-MAD-XS and PET-MAD-S (1.6), which have no spin, tried 5,560 structures, with the added atoms on the surface, in its bonds and beneath it. The lowest structures with other added elements were also tried here, first on a learned potential. The surface's own atoms could move, but none was added or lost. A structure didn't count if a molecule had come off, if two like added atoms had bonded, if one lay among the held atoms, or if it stood over 6 Å above the starting top. DFT calculated 16 of them and relaxed 12, with PET-MAD-S choosing the optimiser's steps. DFT ranked them without spin, apart from the few that had a search for lower states, and then tried 7 of the others again with spin. The lowest in this cell needn't be the real surface's form, nor one that it can reach.", "known_errors": "This kind's check against measurements passed for structures, and missed for energies and levels. In r²SCAN+rVV10, 25 bond lengths of adatoms on metals, Si and Ge were off by a mean 1.3% (0.03 Å), and the commonest site was right in all 30 layers, though for I on Ni(100) the lowest structure was a rebuilt one, and not the measured overlayer. It overbound H, O, Cl and I on metals by a mean 12% of the bond to the free atom (0.41 eV in 14 cases, against a mark of 8%), and by 28% in the four with a halogen. On those 14, rev-vdW-DF2 erred by 12% and RPBE by 5%. They take the lowest calculated coverage, which can be below the measured one. In r²SCAN+rVV10, eight changes of a work function, ionisation energy or electron affinity were off by a mean 38% (0.51 eV, against a mark of 25%), and 11 of 12 measured signs were right. The largest error was 87% (2.6 eV), for O on diamond, where the search found a rebuilt layer that the real surface needn't have. No binding energy was checked on a semiconductor. Against nine measured enthalpies of reactions among main-group gases, the bare electronic energies were off by a mean 2% (0.16 eV) in r²SCAN+rVV10, 8% in RPBE, 5% in rev-vdW-DF2 and 2% in HSE06. Against four of tungsten's fluorides, which also lack spin–orbit coupling, r²SCAN+rVV10 overbound by a mean 7% (0.9 eV). Removal energies haven't been checked against measurements, and aren't etch rates. They can jump by several eV between coverages, with how well the hole heals. Of about 1,600 whose remaining atoms another calculation also reached, a fifth were over 10% lower with the rest in its lowest known form. RPBE's removal energies can be far below the others'. In one test each on Si, TiN and HfO₂, relaxing the slabs in RPBE at its own volume raised them by 1, 5 and 19% (up to 0.65 eV), which closed under a fifth of that difference. A second search, twice as hard and from another seed, ended over 0.05 eV a cell above or below the first in 3 of 78 plain overlayers, and in 33 of 76 rebuilt layers. Those 33 differed by a median 3% of the mean reaction energy (0.04 eV), and four by over 10%. On the same structures and one k-point, VASP differed from our DFT code by a mean 0.7% in both 173 reaction energies (0.01 eV) and 100 removal energies (0.03 eV).", "lowest_structure_in_r²SCAN+rVV10": "The added atoms lie on the surface, and break none of its back bonds.", "reaction_energies_eV (negative is downhill)": [{"reaction": "1/2 Br₂(g) → Br(surface)", "mean_from_the_starting_surface": {"r²SCAN+rVV10": -1.95, "RPBE": -1.37, "rev-vdW-DF2": -1.83, "HSE06": -1.69}, "methods_on_its_sign": "they agree"}, {"reaction": "Br(g) → Br(surface)", "mean_from_the_starting_surface": {"r²SCAN+rVV10": -3.12, "RPBE": -2.49, "rev-vdW-DF2": -3.07, "HSE06": -2.83}, "methods_on_its_sign": "they agree"}, {"reaction": "HBr(g) → Br(surface) + 1/2 H₂(g)", "mean_from_the_starting_surface": {"r²SCAN+rVV10": -1.43, "RPBE": -0.9, "rev-vdW-DF2": -1.39, "HSE06": -1.15}, "methods_on_its_sign": "they agree"}], "taking_off_an_atom": {"about": "The energy to take one atom of the surface into the gas, alone or with ligands from within 5 Å. PET-MAD-S ranked up to 12 unlike atoms that have enough within that reach, mostly with only their own and the nearest others, and DFT relaxed what the easiest of those left behind. That had no further search, so each value is an upper bound on its reaction's energy in this cell. A lone atom was taken from a modified site. Bonds and moves are net changes, since a like atom can drop into the hole. Only these products were tried.", "from_this_surface": [{"leaves_as": "SiBr(g)", "its_unpaired_electrons_in_r²SCAN+rVV10": 1, "energy_eV": {"r²SCAN+rVV10": 5.32, "RPBE": 3.66, "rev-vdW-DF2": 4.79, "HSE06": 4.94}, "methods_on_the_sign": "they agree", "bonds_cut": {"C–Si": 3, "C–Br": 1}, "net_bonds_gained_by_the_rest": {"Si–Si": 1, "C–C": 2, "C–Si": -2}, "its_ligands": "It had none of its 1 ligand, and took 1 from other atoms.", "atoms_tried": 9, "largest_move_of_the_rest_Å": 2.33}], "from_the_starting_surface": [{"leaves_as": "Si(g)", "its_unpaired_electrons_in_r²SCAN+rVV10": 2, "energy_eV": {"r²SCAN+rVV10": 7.31, "RPBE": 6.17, "rev-vdW-DF2": 6.78, "HSE06": 7.17}, "methods_on_the_sign": "they agree", "bonds_cut": {"C–Si": 3}, "net_bonds_gained_by_the_rest": {"C–C": 2, "C–Si": -2}, "atoms_tried": 3, "largest_move_of_the_rest_Å": 2.42, "with_the_rest_in_its_lowest_known_form": {"about": "Another calculation reached a lower structure of the remaining atoms, by taking SiS off the surface with added S (1 in the cell). Getting there from this one may take several hops, which weren't calculated.", "energy_eV": {"r²SCAN+rVV10": 7.08, "RPBE": 5.91, "rev-vdW-DF2": 6.54, "HSE06": 6.98}}}]}, "the_modified_layer": {"about": "All in r²SCAN+rVV10, as means over each group. For the surface's own atoms, two numbers are the values before and after the modification. Bonds are judged by distance. A back bond joins two of the starting surface's atoms, other than H and terminal groups, and counts as broken once it's 25% longer or another atom has gone into it. ICOHP (more negative for a stronger covalent bond, and not a bond energy) and the bond order ICOBI come from our DFT code's own, still provisional projection, and compare only between bonds of the same elements. Bader's charges are left out where their basins are in doubt. Löwdin's depend on the projection, and show only trends.", "added_atoms": [{"atoms": "1 Br, bonded to 1 C", "height_over_those_Å": 1.52, "Bader_charge_e": -0.11, "Löwdin_charge_e": 0.14, "Br–C": {"length_Å": 1.978, "ICOHP_eV": -6.02, "ICOBI": 0.92}}, {"atoms": "1 Br, bonded to 1 Si", "height_over_those_Å": 1.97, "Bader_charge_e": -0.72, "Löwdin_charge_e": -0.19, "Br–Si": {"length_Å": 2.232, "ICOHP_eV": -6.64, "ICOBI": 0.9}}], "lowest_and_highest_added_atom_over_the_starting_top_Å": [1.47, 2.03], "mean_distance_to_the_nearest_like_added_atom_Å": {"Br": 3.71}, "the_surface's_atoms": [{"atoms": "1 C, bonded to 1 Br of the added atoms", "rise_Å": -0.04, "Bader_charge_e": [-2.78, -2.03], "change_of_Löwdin_charge_e": 0.3, "back_bonds_an_atom": {"before": 3.0, "kept": 3.0}, "kept_back_bonds": {"to": "Si", "length_Å": [1.799, 1.892], "ICOHP_eV": [-8.53, -7.07], "ICOBI": [1.011, 0.812]}}, {"atoms": "1 Si, bonded to 1 Br of the added atoms", "rise_Å": 0.29, "Bader_charge_e": [2.76, 2.87], "change_of_Löwdin_charge_e": -0.12, "back_bonds_an_atom": {"before": 3.0, "kept": 3.0}, "kept_back_bonds": {"to": "C", "length_Å": [1.796, 1.871], "ICOHP_eV": [-8.46, -7.21], "ICOBI": [1.013, 0.83]}}], "broken_back_bonds_in_the_cell": 0}, "levels_eV": {"about": "The edges are the highest filled and lowest empty levels on the mesh, from the vacuum over the top face. The whole slab's are often states of its untreated back, so the upper half's take only levels with a third or more of their weight above about the starting slab's middle, and can jump by 1 eV or more as a level crosses that share. They are a thin slab's, which may be surface states, and aren't the bulk's ionisation energy or electron affinity.", "edges": {"r²SCAN+rVV10": {"before": {"whole_slab": [-5.64, -4.63], "upper_half": [-5.64, -4.63]}, "after": {"whole_slab": [-5.64, -4.62], "upper_half": [-5.64, -4.62]}}, "HSE06": {"before": {"whole_slab": [-5.95, -4.39], "upper_half": [-5.95, -4.39]}, "after": {"whole_slab": [-5.98, -4.41], "upper_half": [-5.98, -4.41]}}}, "rise_of_the_vacuum_level_over_the_held_atoms'_potential": {"r²SCAN+rVV10": 0.04, "RPBE": 0.04, "rev-vdW-DF2": 0.01, "HSE06": 0.07}}, "other_structures": {"others_that_r²SCAN+rVV10_relaxed_to_within_0.01_to_0.2_eV_a_cell": 1, "some_with_other_sites_or_bonds (which needn't be the next lowest)": [{"r²SCAN+rVV10_energy_above_this_one_eV_a_cell": 0.2, "added_atoms": "2 Br bonded to 1 Si. Broken bonds of the surface's own: 0."}, {"r²SCAN+rVV10_energy_above_this_one_eV_a_cell": 1.12, "added_atoms": "1 Br bonded to 1 Si; 1 Br bonded to 2 Si. Broken bonds of the surface's own: 1. New ones: 1."}]}, "structure": {"about": "Relaxed in r²SCAN+rVV10, in Cartesian Å, and without its 64 deepest atoms.", "cell": [[10.652, 0.0, 0.0], [0.0, 10.068, 0.0], [0.0, 0.0, 29.0]], "added": ["Br 4.44 5.48 13.32", "Br 6.19 2.26 12.76"], "others": ["Si 5.40 5.07 11.35", "C 0.01 8.21 11.29", "C 10.64 3.17 11.28", "C 5.38 8.24 11.28", "C 5.31 3.18 11.25", "C 7.08 5.72 11.20", "C 3.59 0.68 11.19", "C 8.92 0.67 11.18", "C 1.72 5.72 11.17", "Si 5.20 9.98 11.09", "Si 10.49 9.94 11.05", "Si 0.15 4.92 11.04", "Si 6.96 7.45 11.04", "Si 3.65 2.40 11.02", "Si 9.06 2.41 11.01", "Si 1.59 7.45 11.01", "Si 4.46 7.55 9.82", "C 4.45 5.64 9.80", "Si 9.78 7.55 9.79", "Si 0.88 2.52 9.79", "Si 7.98 5.05 9.77", "Si 2.68 5.06 9.76", "Si 7.99 10.07 9.75", "Si 2.66 10.07 9.75", "C 0.91 0.63 9.74", "C 2.70 8.19 9.74", "C 9.74 5.67 9.74", "C 7.97 3.17 9.73", "C 6.23 0.64 9.73", "C 8.02 8.19 9.72", "C 2.65 3.17 9.72", "Si 6.23 2.51 9.69", "Si 5.34 5.04 8.21", "C 5.32 8.16 8.20", "C 0.00 8.16 8.19", "C 0.01 3.13 8.19", "C 5.32 3.15 8.19", "C 7.11 5.65 8.18", "C 1.80 5.65 8.18", "C 3.54 0.61 8.18", "Si 7.11 7.54 8.18", "Si 0.02 5.03 8.18", "Si 5.32 10.04 8.18", "C 8.87 0.61 8.18", "Si 1.78 7.54 8.17", "Si 10.64 10.05 8.17", "Si 8.89 2.51 8.17", "Si 3.55 2.50 8.16"]}, "run_times": ["r²SCAN+rVV10 relaxation of the starting surface in our DFT code, with other functionals' single points (112 atoms): 855 s on 16 vCPUs (Intel Xeon).", "r²SCAN+rVV10 relaxations of a gas in our DFT code, with other functionals' single points, 6 runs (1 to 2 atoms): 29 to 625 s each on 8 vCPUs (AMD EPYC).", "relaxations with the treatment undone, on the learned potential PET-MAD-S (1.6): 41 s on 16 vCPUs (AMD EPYC 9755).", "r²SCAN+rVV10 relaxations of the surfaces that products leave behind, in our DFT code, with other functionals' single points, 3 runs (111 to 112 atoms): 1,779 to 5,020 s each on 16 vCPUs (AMD EPYC 9755, Intel Xeon, Intel Xeon 6975P-C).", "HSE06 single points in our DFT code, from r²SCAN+rVV10's states, 3 runs (112 to 114 atoms): 42 to 68 s each on one H100.", "basin hopping on the learned potentials PET-MAD-XS and PET-MAD-S (1.6), 2 runs (114 atoms): 1,226 to 1,432 s each on 16 vCPUs (AMD EPYC).", "r²SCAN+rVV10 relaxations of a coverage's candidates in our DFT code, with other functionals' single points, 2 runs (114 atoms): 5,060 to 6,059 s each on 16 vCPUs (AMD EPYC 9755, Intel Xeon 6975P-C).", "relaxations with a learned potential, and not DFT, 2 runs (114 atoms): 1 s each on one shared H100."]}